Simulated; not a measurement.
{"formula": "CdCN3H6I3", "space_group": "Cc", "property": "Seebeck coefficient against doping and temperature", "of": {"carriers": "holes"}, "method": {"name": "Boltzmann equation at a constant relaxation time, on HSE06's bands with spin–orbit coupling, as our own script fitted them to its levels and r²SCAN's", "program": "The DFT code and BoltzTraP2 26.3.1", "known_error": "In our only tests with gaps over 1 eV in r²SCAN, on three oxides and TiCoSb, whose gaps reach 2.2 eV, it fell short of all 14 measured coefficients, typically by a third. Our checks add no k-points between the lines that a note describes, so a value can occasionally be off by several times what they show, above all where many bands cross near an edge, as in a supercell."}, "notes": ["Each mass is that of one parabolic band with as many holes and the same conductivity or Seebeck coefficient.", "The values without an axis are for grains of all orientations side by side. In so low a symmetry the axes are the conductivity's principal ones, which are found anew at each doping and temperature.", "While one sign of carrier conducts, the coefficient depends on how the relaxation time changes with energy, and not on its length. The second set of values has scattering in proportion to the density of states, which in doped crystals missed measurements by more, nearly always falling short, and sometimes had the wrong sign.", "The highest power factor is sought among the dopings of 10¹⁷ to 10²¹ per cm³ that give the coefficient the carriers' own sign, and leave the Fermi level within 0.5 eV of the gap.", "Doping only moves the Fermi level in the static crystal's bands, which is crude at 10²¹ per cm³. Phonon drag and polarons are left out, and whether the crystal can be so doped or so heated isn't calculated.", "The remaining notes are on the crystal's structure and ground state.", "The gap in r²SCAN+rVV10 is typically 20 to 30% too narrow, by our tests.", "With spin–orbit coupling a gap in r²SCAN+rVV10 is usually too narrow, so it needn't be nearer the real one than the gap without."], "structure": {"cell": {"a": 8.247, "b": 16.188, "c": 8.092, "beta": 106.2}, "sites": [["Cd", "4a", 0, 0.0463, 0], ["C", "4a", 0.0376, 0.3182, 0.5825], ["N", "4a", 0.0177, 0.355, 0.431], ["N", "4a", 0.0175, 0.3611, 0.7153], ["N", "4a", 0.082, 0.2391, 0.6022], ["H", "4a", 0.0162, 0.331, 0.8244], ["H", "4a", 0.0224, 0.3215, 0.327], ["H", "4a", 0.0939, 0.2109, 0.7161], ["H", "4a", 0.11, 0.2065, 0.5075], ["H", "4a", 0.4624, 0.0825, 0.1946], ["H", "4a", 0.4701, 0.0871, 0.9118], ["I", "4a", 0.0559, 0.2121, 0.0782], ["I", "4a", 0.2828, 0.0477, 0.5056], ["I", "4a", 0.295, 0.4504, 0.1498]], "relaxed_in": "r²SCAN+rVV10", "starting_structure": "a calculated one from the Materials Project"}, "values": {"net_doping_per_cm3": [1e+18, 1e+19, 1e+20, 1e+21], "seebeck_coefficient_microvolt_per_K": {"300 K": [573, 378, 204, 74], "600 K": [684, 486, 292, 107], "900 K": [724, 526, 328, 133]}, "seebeck_coefficient_with_scattering_by_density_of_states_microvolt_per_K": {"300 K": [476, 280, 104, 54], "600 K": [602, 404, 215, 73], "900 K": [666, 467, 272, 96]}, "seebeck_coefficient_by_axis_microvolt_per_K": {"best conducting": {"300 K": [550, 354, 175, 90], "600 K": [657, 460, 318, 114], "900 K": [735, 537, 338, 131]}, "second": {"300 K": [630, 435, 258, 52], "600 K": [714, 516, 266, 93], "900 K": [708, 510, 313, 128]}, "third": {"300 K": [545, 350, 176, 69], "600 K": [674, 476, 284, 124], "900 K": [734, 535, 339, 157]}}, "conductivity_over_relaxation_time_1e18_per_ohm_m_s": {"300 K": [0.016, 0.16, 1.4, 9.6], "600 K": [0.011, 0.11, 1.0, 8.0], "900 K": [0.008, 0.08, 0.78, 6.4]}, "conductivity_over_relaxation_time_by_axis_1e18_per_ohm_m_s": {"best conducting": {"300 K": [0.028, 0.27, 2.3, 16], "600 K": [0.015, 0.14, 1.4, 13], "900 K": [0.012, 0.12, 1.1, 10]}, "second": {"300 K": [0.014, 0.14, 1.5, 11], "600 K": [0.014, 0.14, 1.3, 8.7], "900 K": [0.0099, 0.099, 0.95, 7.1]}, "third": {"300 K": [0.0064, 0.062, 0.51, 2.6], "600 K": [0.0035, 0.035, 0.33, 2.4], "900 K": [0.0027, 0.026, 0.26, 2.2]}}, "fermi_level_below_the_valence_band_top_eV": {"300 K": [-0.1, -0.04, 0.02, 0.13], "600 K": [-0.29, -0.17, -0.04, 0.11], "900 K": [-0.49, -0.31, -0.13, 0.08]}, "conductivity_mass_in_electron_masses": {"300 K": [1.8, 1.8, 2.0, 2.9], "600 K": [2.6, 2.7, 2.8, 3.5], "900 K": [3.5, 3.5, 3.6, 4.4]}, "seebeck_mass_in_electron_masses": {"300 K": [1.9, 1.9, 2.1, 2.6], "600 K": [2.2, 2.2, 2.2, 2.0], "900 K": [2.0, 2.0, 2.0, 1.7]}, "highest_power_factor_over_relaxation_time_1e10_W_per_m_K2_s": {"300 K": 7.3, "600 K": 12, "900 K": 13}, "doping_at_that_power_factor_per_cm3": {"300 K": 4e+20, "600 K": 4e+20, "900 K": 5e+20}, "seebeck_coefficient_at_that_power_factor_microvolt_per_K": {"300 K": 127, "600 K": 178, "900 K": 191}, "gap_of_these_bands_eV": 3.53}, "ground_state": {"method": "r²SCAN+rVV10", "program": "dft", "energy_above_hull_meV_per_atom": 14, "magnetic_order": "none"}, "notes_on_the_results": {"notes": ["The bands are r²SCAN's, corrected by a fit to HSE06's own levels at 35 k-points. Near the edges the fit misses a point that is left out of it by about 1 meV, on average.", "The bands have a gap of 3.53 eV, against a gap of 3.04 eV in r²SCAN with spin–orbit coupling.", "Within 0.3 eV of their top, the valence bands have maxima at Γ (one valley), at Γ (one valley, 0.17 eV lower) and at the zone-boundary point k = (0, 0, 0.5) (one valley, 0.28 eV lower). Here k is in the reciprocal axes of the conventional cell. Valleys with a barrier of under 15 meV between them count as one. Where two bands cross, the interpolation can make the crossing look like a valley.", "The sums count the calculated bands' states within 1.2 eV of the band edges, with BoltzTraP2's limit on the Fermi function's argument (fd._FD_XMAX) set to 60. For the second set, our script finds the mean squared velocity at each energy in bins of 0.005 meV, on up to eight randomly shifted k-meshes.", "BoltzTraP2 interpolated the bands from 503 k-points that symmetry leaves distinct, and misses further points near the edges by about 2 meV. The crystal's lattice planes lie up to 8.1 Å apart, so each k-point near a band edge was put on a line of 16 across the zone, at right angles to those planes. As a check, the sums were repeated with lines of half as many, and with a Fourier series that is smoother from one line to the next, each time with other random shifts. That changes the given tables of Seebeck coefficients and conductivities by 1% or less, with a coefficient's size taken as at least 86 μV/K and at most 500."]}, "run_times": {"this_property": ["r²SCAN single point (28 atoms, 3×3×3 k-mesh): 30 s on 4 vCPUs (AMD EPYC).", "r²SCAN single point (28 atoms, 80 k-points): 19 s on 16 vCPUs (AMD EPYC).", "r²SCAN single point with band energies, 2 runs (28 atoms, 3×3×3 k-mesh): 18 s (bands at 30 k-points) and 29 s (bands at 75 k-points) on 16 vCPUs (AMD EPYC).", "r²SCAN+SOC single point with band energies, 5 runs (28 atoms, 3×3×3 k-mesh): from 60 s (bands at 60 k-points) to 4.2 min (bands at 78 k-points) on 16 vCPUs, summing to 9.5 min.", "Gaussian-process model of a hybrid's correction to the bands, 3 runs: 2 to 3 s each on 4 vCPUs (AMD EPYC), summing to 7 s.", "HSE06+SOC single point with band energies, 3 runs (28 atoms, 8 k-points, light settings): from 4.9 min (bands at 9 k-points) to 6.5 min (bands at 12 k-points) on 32 vCPUs (Intel Xeon), summing to 18 min.", "r²SCAN+SOC single point with band energies, 4 runs (28 atoms, 3×3×3 k-mesh, bands at 79 k-points): 2.3 to 4.1 min each on 16 vCPUs (Intel Xeon), summing to 12 min.", "BoltzTraP2, band interpolation and Boltzmann transport, 3 runs (28 atoms, 22 bands): from 27 s (503 irreducible k-points) to 32 s (377 irreducible k-points) on 4 vCPUs (Intel Xeon), summing to 89 s.", "BoltzTraP2, band interpolation and search for valleys (28 atoms, 22 bands, 193 irreducible k-points): 4 s on 4 vCPUs (Intel Xeon).", "Together these used 16 vCPU-hours."]}}